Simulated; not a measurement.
{"formula": "CsH", "space_group": "Fm-3m", "property": "band gap", "method": {"name": "HSE06, without phonons or spin–orbit coupling, but for the values that name the coupling", "program": "dft", "known_error": "In our tests on 150 semiconductors to which it gave 1 to 4 eV, HSE06 missed the measured gap by 0.3 eV on average, and was up to about 1 eV too narrow in ionic ones."}, "notes": ["The remaining notes are on the crystal's structure and ground state.", "A real form can lie above another if it is made at high pressure or temperature. DFT can also misrank two forms, as r²SCAN puts rutile above anatase, and hcp Co above bcc."], "structure": {"cell": {"a": 6.288}, "sites": [["Cs", "4a", 0, 0, 0], ["H", "4b", 0.5, 0.5, 0.5]], "relaxed_in": "r²SCAN+rVV10", "starting_structure": "a measured one from the Crystallography Open Database"}, "values": {"band_gap_eV": 3.22, "gap_type": "direct", "valence_top_at": "L", "conduction_bottom_at": "L", "least_direct_gap_eV": 3.22, "band_gap_with_spin_orbit_eV": 3.22}, "measured": ["Measured: band gap 4.4 eV (at zero pressure)."], "ground_state": {"method": "r²SCAN+rVV10", "program": "dft", "energy_above_hull_meV_per_atom": 6, "band_gap_eV": 2.55, "magnetic_order": "none"}, "notes_on_the_results": {"notes": ["Spin–orbit coupling doesn't change the gap in r²SCAN on this structure, and so is taken not to change HSE06's.", "The remaining notes are on the crystal's structure and ground state.", "The crystal lies 6 meV per atom above another structure of this formula, one from the Materials Project in space group Pm-3m."]}, "run_times": {"this_property": ["HSE06 single point with band energies (2 atoms, 5×5×5 k-mesh, bands at 1 k-point): 6 s on 16 vCPUs (AMD EPYC).", "r²SCAN single point, 2 runs (2 atoms): 3 s (5×5×5 k-mesh) and 6 s (9×9×9 k-mesh) on 4 vCPUs (AMD EPYC).", "r²SCAN single point with band energies, 3 runs (2 atoms, 5×5×5 k-mesh): from 3 s (bands at 12 k-points) to 5 s (bands at 48 k-points) on 4 vCPUs (AMD EPYC), summing to 12 s.", "r²SCAN+SOC single point with band energies (2 atoms, 5×5×5 k-mesh, with a search for the band edges over many further k-points): 4 s on 4 vCPUs (AMD EPYC).", "Together these used 3.3 vCPU-minutes.", "Of these, the runs added for a study of the band edges with spin–orbit coupling (methods run: r²SCAN, r²SCAN+SOC) used 1.7 vCPU-minutes.", "A calculation may also rest on runs that weren't added for it."]}}